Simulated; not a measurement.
{"formula": "Ca2Pt3Si", "space_group": "R-3m", "property": "Bader charges", "method": {"name": "r²SCAN, with Bader's analysis of the density", "program": "our DFT code", "known_error": "In our tests on over 100 crystals, our DFT code's and VASP's mean charges of an element differed by 0.01 e in the median, and by about 0.3 e at most, in perchlorates, where our DFT code's match a calculation with all the electrons."}, "notes": ["A Bader charge is not an oxidation state: in a salt it's usually smaller, and in an alloy it also counts how the atoms share the space.", "Our own script averages the atoms' charges, and gives any maximum of the density on a bond between two like atoms of a non-metal or metalloid to those atoms.", "Electrons between the atoms, as in an electride, count as an atom's unless the density has a maximum there.", "The values leave out spin–orbit coupling."], "values": {"mean_charges_e": {"Ca": 1.38, "Pt": -1.07, "Si": 0.47}, "mean_basin_volumes_Å3": {"Ca": 12.4, "Pt": 22.8, "Si": 14.2}}, "structure": {"cell": {"a": 5.572, "c": 11.991}, "sites": [["Ca", "6c", 0, 0, 0.3747], ["Pt", "9d", 0.5, 0, 0.5], ["Si", "3a", 0, 0, 0]], "relaxed_in": "r²SCAN", "starting_structure": "a calculated one from the Open Quantum Materials Database"}, "ground_state": {"method": "r²SCAN", "program": "our DFT code", "energy_above_hull_meV_per_atom": 5, "magnetic_order": "none"}, "run_times": {"this_property": ["Our DFT code, r²SCAN single point with Bader charges (6 atoms, 10×10×10 k-mesh): 20 s on 4 vCPUs (AMD EPYC)."]}}